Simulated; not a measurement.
{"formula": "In7Cr9S24", "space_group": "Cm", "property": "magnetic ground state among collinear orders", "method": {"name": "r²SCAN", "program": "dft", "known_error": "On insulators without a U in our tests, it told rightly whether a magnet has a net moment or is an antiferromagnet in 124 of 135, missed measured ordered moments by 0.4 μB on average, and gave an order to 9 of 22 that really have none. Its competing phases and elements may have used any of our builds. Put on one zero, their energies agreed within 0.13 meV per atom in nine of ten, but about one magnetic run in fifty ended in another state."}, "notes": ["The moments are spins alone, and a site's is that within a sphere whose radius is about 0.4 of its atom's shortest bond.", "A label such as In3 counts that element's sites, in the structure's order."], "caution": "Some of these results are doubtful; see the notes after them.", "structure": {"cell": {"a": 12.611, "b": 22.011, "c": 7.273, "beta": 124.75}, "sites": [["In", "2a", 0, 0, 0], ["In", "2a", 0.2465, 0, 0.7464], ["In", "2a", 0.612, 0, 0.8876], ["In", "4b", 0.245, 0.3329, 0.7427], ["In", "4b", 0.3607, 0.2421, 0.3553], ["Cr", "2a", 0.6253, 0, 0.367], ["Cr", "4b", 0.1271, 0.165, 0.3663], ["Cr", "4b", 0.1273, 0.1659, 0.8798], ["Cr", "4b", 0.3671, 0.0863, 0.3571], ["Cr", "4b", 0.37, 0.4176, 0.3733], ["S", "2a", 0.3671, 0, 0.575], ["S", "2a", 0.3882, 0, 0.1588], ["S", "2a", 0.859, 0, 0.5851], ["S", "2a", 0.8689, 0, 0.1507], ["S", "4b", 0.1029, 0.4236, 0.5941], ["S", "4b", 0.1059, 0.0913, 0.6051], ["S", "4b", 0.1147, 0.2376, 0.1123], ["S", "4b", 0.118, 0.2379, 0.6135], ["S", "4b", 0.1359, 0.0917, 0.1292], ["S", "4b", 0.1405, 0.42, 0.1624], ["S", "4b", 0.3555, 0.1577, 0.5896], ["S", "4b", 0.3559, 0.1591, 0.1071], ["S", "4b", 0.3868, 0.3391, 0.1577], ["S", "4b", 0.3892, 0.3373, 0.6151]], "relaxed_in": "r²SCAN", "starting_structure": "a calculated one from the Materials Project"}, "values": {"magnetic_order": "antiferromagnetic", "kind_of_order_is_decided_in_this_method": true, "net_moment_μB_per_formula_unit": 0.0, "site_moments_μB": {"In3": [0.03, -0.03], "Cr1": [2.76, -2.76], "Cr2": [2.75, -2.75], "Cr3": [2.74, -2.74], "Cr4": [2.74, -2.74], "Cr5": [2.74, -2.74], "S2": [0.05, -0.05], "S3": [0.07, -0.07], "S4": [0.04, -0.04], "S5": [0.03, -0.03], "S6": [0.04, -0.04], "S7": [0.07, -0.07], "S8": [0.06, -0.06], "S9": [0.07, -0.07], "S10": [0.06, -0.06], "S11": [0.07, -0.07], "S12": [0.07, -0.07], "S13": [0.05, -0.05], "S14": [0.05, -0.05]}, "list_of_orders": [{"order": "the ground state's order (spins opposed in none of the Cr3–Cr4 pairs at 3.51 Å, none of the Cr1–Cr5 pairs at 3.56 Å, none of the Cr3–Cr5 pairs at 3.72 Å, all of the Cr2–Cr5 pairs at 6.34 Å and none at 6.35 Å)", "energy_meV_per_magnetic_atom": -7.3}, {"order": "spins opposed in none of the Cr3–Cr4 pairs at 3.51 Å, none of the Cr1–Cr5 pairs at 3.56 Å, all of the Cr3–Cr5 pairs at 3.72 Å, all of the Cr2–Cr5 pairs at 6.34 Å and none at 6.35 Å", "energy_meV_per_magnetic_atom": -2.6}, {"order": "spins opposed in none of the Cr3–Cr4 pairs at 3.51 Å, half of the Cr1–Cr5 pairs at 3.56 Å, none of the Cr3–Cr5 pairs at 3.72 Å, all of the Cr2–Cr5 pairs at 6.34 Å and all at 6.35 Å", "energy_meV_per_magnetic_atom": -1.5}, {"order": "parallel spins", "energy_meV_per_magnetic_atom": 0}, {"order": "spins opposed in all of the Cr3–Cr4 pairs at 3.51 Å, none of the Cr1–Cr5 pairs at 3.56 Å, none of the Cr3–Cr5 pairs at 3.72 Å, all of the Cr2–Cr5 pairs at 6.34 Å and none at 6.35 Å", "energy_meV_per_magnetic_atom": 9.1}]}, "ground_state": {"method": "r²SCAN", "program": "dft", "energy_above_hull_meV_per_atom": 6}, "notes_on_the_results": {"notes": ["By their coarse meshes of k-points, the list's energies can be several meV off.", "Spins are parallel out to 6.31 Å, and opposed in all of the Cr2–Cr5 pairs at 6.34 Å and in none of the Cr4–Cr5 pairs at 6.34 Å.", "This is the lowest state found from 65 collinear starts. The list's distances and energies, per Cr, are from rougher runs with fewer k-points, on the structure relaxed from parallel spins. With the full k-points, and relaxed only where that promised a gain, this state lies 7.3 meV per Cr below parallel spins. Relaxing this order promised next to no gain, so its structure is the one to which the parallel start relaxed. The list leaves out further states, from −1.2 up.", "Without a U, the gap in r²SCAN of a compound with moments on an open d shell can be several times too narrow."]}}